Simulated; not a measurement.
{"title": "Selective deposition: TaCl₅ [tantalum pentachloride] on a layer of the inhibitor aniline on bare Mo(110)", "layer": {"each_molecule_binds_by": "aniline → C₆H₆N* + ½ H₂", "molecules_in_the_full_cell": 4, "molecules_per_nm2": 2.6, "note": "The layer is taken as given here, whether or not it would form and last at a process's temperature."}, "notation": "A star marks what is bound to the surface, and an inhibitor's group is written as its formula in square brackets.", "series": [{"series": "Selective deposition: TaCl₅ [tantalum pentachloride] on a layer of aniline on each surface", "what_changes": "the surface"}, {"series": "Selective deposition: each precursor on a layer of aniline on bare Mo(110)", "what_changes": "the precursor"}, {"series": "Selective deposition: TaCl₅ [tantalum pentachloride] on a layer of each inhibitor on bare Mo(110)", "what_changes": "the inhibitor"}], "method": {"slab": "The slab was cut from the bulk crystal, with 4 atomic layers. The lowest 2 are held at the bulk's places. Its pattern was then repeated in a wider cell. Learned potentials proposed the layer's packing. For this record DFT relaxed all but the 44 held atoms of the slab's 140 (Mo₈₈C₂₄H₂₄N₄), in a periodic cell of 12.96 by 13.34 Å at 117° (1.54 nm²) that is 27.5 Å high. Those atoms and that height are the full layer's.", "dft": "Plane-wave PAW DFT, with a cutoff of 510 eV (around which the plane waves fade out), a 2×2 mesh of k-points shifted from Γ by 0.5 and 0.5 of a step, Gaussian smearing of 0.2 eV and a dipole correction. Each gas is one molecule in a box, at the same cutoff. Structures were converged on r²SCAN+rVV10's own forces, to 0.05 eV/Å, or at worst 0.1, unless a doubt says otherwise, by our optimiser, in which a learned potential only chooses the next point. Each energy is then a single point with a search for lower electronic states, magnetic ones included. The values in optB88-vdW and rev-vdW-DF2 are such single points on r²SCAN+rVV10's structures, and not those methods' own minima or saddles.", "search": "The structures were proposed by the potential PET-MAD (PET-MAD-S 1.6, learned from r²SCAN without spin), with D3(BJ) added. For binding, the whole precursor was dropped on the layer from up to 32 starts, and the lowest were briefly annealed with the layer. A reaction's own start counts as bound too, unless the potential's way in to it has a hump that would hinder it. A lower start behind such a hump is noted, or listed as a reaction if it binds by over 1.8 eV. Each search's energies count from the lowest, in DFT, of a few forms of the layer alone, among them any lower one that it had itself made. These reactions were searched, unless a note says otherwise: the sort that is fastest on the clean face and up to two others, at the roomiest places that the layer leaves, and the likeliest of a few sorts of attack on the inhibitor. For each, the precursor was lowered into the layer from up to 32 starts, held with its bonds half made, and annealed. The lowest structures were climbed to saddles, or scanned along those bonds. Where the top was low, the precursor was also drawn back out by stages, to look for a higher point on its way in. DFT then converged the best path's top and its products, but didn't follow the path between them. A saddle has a negative curvature in DFT along the reacting bonds, and may have soft unstable motions besides. Where none was reached, the top is a structure that springs held, without the springs' energy, which can lie above or below the true saddle. Where the way in has a top too, the values are for the one whose free energy at 500 K is estimated to be higher, and each rate takes whichever is higher by its own method and temperature. A second learned potential also annealed some of the best structures, and its structure is used where DFT found that clearly lower. A lower pose or path, or another reaction altogether, may exist.", "warnings": "The optimiser's points go through the program's interface for dynamics, which can warn of a trajectory's energy whenever the search jumps to an unrelated structure. A real change of electronic state at a given structure shows against its single point, and is then listed as a doubt.", "states": "All of these are r²SCAN+rVV10's, unless a key names another method. An atom's number is its place in the cell, and a bonded neighbour is any atom within about 1.3 times the sum of the covalent radii, which at a saddle can be a mere contact. Energies count from the surface before the step, with any arriving gas far away. The dipole is the whole cell's, and is positive where its positive end is on top. The room above a site is the mean distance to the inhibitors' nearest heavy atom from points 1.5, 3 and 4.5 Å above it, each counted up to 6 Å. Positions are those of the precursor and the atoms that hold it, with the vacuum along +z.", "rates": "Rates are by transition-state theory, from each named method's energies on r²SCAN+rVV10's structures, with a value for each temperature. The spread is the range of the methods' logarithms. rev-vdW-DF2 and optB88-vdW are close kin, so their agreement shows little. Gases are ideal, with their translation, rigid rotation, symmetry number and spin. Vibrations from the clean face are r²SCAN+rVV10's harmonic ones for the same sort of state without the inhibitor, so they leave out any entropy that crowding takes. Estimated vibrations come from a rule of ours, which turns a gas's rigid motions into soft vibrations and is fitted to calculated ones, so their prefactors are only typical ones. On 919 calculated states, most of them outside that fit, it misses the free energy's thermal part by 12% on average (about 13-fold in a rate at 280 °C), and by far more with bulky ligands, so it's shifted to match a like calculated state where there is one. Every site is taken to cover 0.2 nm², to match the calculated one, to ignore its neighbours and to trap each molecule that strikes it while it's empty. Desorption follows from that by detailed balance. “At once” marks a constant over kT/h, about 10¹³ s⁻¹, where this theory fails and no spread is given. A reaction's rate is how fast an unreacted site is converted for good, if that were its only reaction. A product can fall back until its by-product leaves, or until a further step uses it up, which is assumed to take a second. Only the time that a site spends unreacted is counted, so a rate can exceed that step's. The rate includes the wait for a molecule, so it can't exceed the collisions, and methods that all reach that limit may still differ on the barrier. Tunnelling, other conformers and a weakly bound molecule's free gliding are left out, so the spread isn't the whole error. These are single steps on an ideal face, and not rates of growth."}, "known_errors": ["This method's transition states missed our check against measurements: r²SCAN+rVV10 put 18 of 19, mostly of small molecules on silicon and metals, lower against the gas than experiments do, and was off by 0.38 eV on average (76% of their mean size, or 3.7 decades in a rate at 250 °C), and rev-vdW-DF2 by 0.30 eV (59%). A second check judged r²SCAN+rVV10's mean errors by pass marks that we fixed beforehand. Its measurements are mostly of small molecules, and its desorptions mostly of weakly bound ones, near 200 K. The 55 free-energy barriers to desorption from metals were 22% off, mostly too high, which passes, but is no better than guessing one value for all (rev-vdW-DF2 was 30% off, mostly too low, and misses). Without Au and Ag r²SCAN+rVV10's error is 32%, which would miss. The 31 on bare oxides and graphite were 18% off, which passes (rev-vdW-DF2 was 29% off, and misses). The 20 prefactors of desorption were 1.5 decades off, mostly too high, which only just passes, but is no better than guessing one value for all. The 16 free-energy barriers to a first reaction on metals were 26% off, mostly too low, which misses (rev-vdW-DF2 was 26% off, mostly too low, and misses). The 14 free-energy barriers to a layer's decomposition on metals were 51% off, mostly too high, which misses, and is no better than guessing one value for all (rev-vdW-DF2 was 50% off, and misses). The worst was four times too high, in a perfect layer that left its fragments no free site, and 3 more layers gave no value. The 10 chances that a precursor reacts at a collision were 4.2 decades off, too high in 8, which misses, and is no better than guessing one value for all (rev-vdW-DF2 was 4.0 decades off, too high in 8, and misses). About half of those references are our estimates from the dose that saturates a face, whereas the calculation is for its best site. The 12 chances that H₂ or CH₄ reacts at a collision with a metal were 1.6 decades off, too high in 12, which passes (rev-vdW-DF2 was 1.0 decades off, too high in 10, and passes). The 43 full layers' densities were 27% off, which misses. On metals the outcome was right for 42 of 43 molecules that react on heating, and 18 of 27 that leave whole, which misses. Another 5 of its slowest cases hadn't ended. No rate was checked for a precursor of Mo, Ru or Hf, on a native oxide, or for any precursor on a layer.", "The layer is one packing in a small periodic cell, on an ideal slab, and a missing molecule repeats in every cell. A real layer has a range of gaps, and boundaries and dirt, and can spread aside to make room. A co-reactant can also change it, as by hydrolysing a silane's remaining ligands. So these numbers don't say whether a real film grows. No barrier in a layer has been checked against a measurement.", "Forty cases on layers were searched again, from another seed and with twice the effort. In r²SCAN+rVV10, 76 bound states moved by 0.06 eV on average (5% of the binding), and three were lower by 0.2 to 0.9 eV. 126 reactions' tops moved by 0.15 eV (13% of their mean distance from the gas's level): 12 were lower by 0.2 to 1.3 eV, and 14 higher by 0.2 to 1.0. So the fastest rate at 250 °C moved over a hundredfold on 17 of 75 faces. Both searches share their potentials and their rules for sites, and can miss the same path.", "Outside the rates, energies are electronic ones, extrapolated to no smearing, with no zero-point, thermal or entropy terms and no spin–orbit coupling. They hold for this slab and coverage, and the slab's size wasn't varied for this case.", "These are calculated steps on ideal slabs, and no forecast of whether or where a film grows, even where the methods agree. A rule that we built on such steps called 22 of 50 published cases of selective deposition rightly (44%), where always saying “no selectivity” gets 25."], "on_the_full_layer": {"the_layer_alone": {"room_above_the_roomiest_site_Å": 2.8, "work_function_eV": 3.11, "dipole_e_Å": 1.47}, "binding": {"value": {"quantity": "adsorption energy of the whole precursor, which is negative where it binds", "eV": {"r²SCAN+rVV10": -1.09, "optB88-vdW": -1.03, "rev-vdW-DF2": -0.87}, "agreement": "The slab's 3 methods with dispersion agree on the sign, and span 0.22 eV, or 20% of r²SCAN+rVV10's value."}, "held_by": "bonding of its Ta to an inhibitor's C", "shortest_distances_Å": {"its Ta to an inhibitor's C": 2.47}, "height_of_its_Ta_above_the_undisturbed_layer's_highest_heavy_atom_Å": 2.6, "bader_charge_of_the_bound_molecule_e": -0.34}, "reactions": [{"sort": "scission of its Ta–Cl bond", "equation": "TaCl₅ → TaCl₄* + Cl*"}, {"sort": "an attack at the inhibitor's own N–H", "equation": "[C₆H₅N]H* + TaCl₅ → [C₆H₅N]TaCl₄* + HCl", "outcome": "DFT converged a saddle, which in the learned potential leads from the whole precursor to the products. On the way in between the inhibitors, the potential found no hump that lay above both its own top of the reaction and a level 1.1 eV under the gas.", "values": [{"quantity": "energy of the saddle, from the layer and the gas apart", "eV": {"r²SCAN+rVV10": 0.16, "optB88-vdW": 0.01, "rev-vdW-DF2": 0.26}, "agreement": "The slab's 3 methods with dispersion agree on the sign, and span 0.25 eV, or 156% of r²SCAN+rVV10's value."}, {"quantity": "barrier, from the bound precursor to the saddle", "eV": {"r²SCAN+rVV10": 1.25, "optB88-vdW": 1.05, "rev-vdW-DF2": 1.13}, "agreement": "The slab's 3 methods with dispersion span 0.20 eV, or 16% of r²SCAN+rVV10's value."}, {"quantity": "reaction energy with all the products on the surface, from the layer and the gas apart", "eV": {"r²SCAN+rVV10": -0.43, "optB88-vdW": -0.58, "rev-vdW-DF2": -0.3}, "agreement": "The slab's 3 methods with dispersion agree on the sign, and span 0.28 eV, or 65% of r²SCAN+rVV10's value."}, {"quantity": "reaction energy with its last product in the gas, from the layer and the gas apart", "eV": {"r²SCAN+rVV10": 0.11, "optB88-vdW": -0.01, "rev-vdW-DF2": 0.21}, "agreement": "The slab's 3 methods with dispersion lie on both sides of zero, and span 0.22 eV, or 200% of r²SCAN+rVV10's value."}], "states": [{"state": "the reaction's top", "energy_eV": 0.16, "lengths_Å": {"H109–Cl142": 1.44, "Ta141–N102": 1.9, "N102–H109": 1.53, "Ta141–Cl142": 3.79}, "height_of_its_Ta_above_the_undisturbed_layer's_highest_heavy_atom_Å": 2.8, "bonded_neighbours_Å": {"N102": "C103 1.36, Ta141 1.90", "H109": "Cl142 1.44", "Ta141": "N102 1.90, Cl144 2.28, Cl143 2.32, Cl146 2.35, Cl145 2.39", "Cl142": "H109 1.44"}, "bader_charges_e": {"N102": -1.33, "H109": 0.41, "Ta141": 2.55, "Cl142": -0.53}, "work_function_eV": 4.7, "dipole_e_Å": 0.11}, {"state": "the products on the surface", "energy_eV": -0.43, "lengths_Å": {"H109–Cl142": 1.32, "Ta141–N102": 1.81, "N102–H109": 4.1, "Ta141–Cl142": 4.75}, "height_of_its_Ta_above_the_undisturbed_layer's_highest_heavy_atom_Å": 2.5, "bonded_neighbours_Å": {"N102": "C103 1.37, Ta141 1.81", "H109": "Cl142 1.32", "Ta141": "N102 1.81, Cl146 2.33, Cl143 2.33, Cl145 2.39, Cl144 2.41", "Cl142": "H109 1.32"}, "bader_charges_e": {"N102": -1.31, "H109": 0.37, "Ta141": 2.52, "Cl142": -0.41}, "work_function_eV": 4.7, "dipole_e_Å": 0.11}, {"state": "the surface without what leaves", "energy_eV": 0.11, "lengths_Å": {"Ta141–N102": 1.82}, "height_of_its_Ta_above_the_undisturbed_layer's_highest_heavy_atom_Å": 2.4, "bonded_neighbours_Å": {"N102": "C103 1.37, Ta141 1.82", "Ta141": "N102 1.82, Cl146 2.32, Cl145 2.34, Cl143 2.36, Cl144 2.42"}, "bader_charges_e": {"N102": -1.29, "Ta141": 2.52}, "work_function_eV": 4.69, "dipole_e_Å": 0.13}], "positions_Å": {"the reaction's top": "N102 7.35 5.22 16.08; C103 7.06 4.20 15.23; H109 8.81 5.13 16.53; Ta141 6.54 5.77 17.72; Cl142 10.16 4.93 16.98; Cl143 4.25 5.96 17.97; Cl144 8.04 6.19 19.39; Cl145 6.54 8.10 17.21; Cl146 6.32 3.54 18.40"}}], "rates": {"celsius": [250, 400, 550], "gas_pressure_Pa": 10, "log10_collisions_with_a_site_per_second": [4.1, 4.0, 4.0], "the_whole_molecule": {"vibrations": "estimated", "entropy_of_adsorption_J_per_mol_K_at_400_C_and_1_bar": -188, "desorption": {"log10_prefactor_per_second_at_400_C": 17.6, "arrhenius_activation_energy_eV_at_400_C": {"r²SCAN+rVV10": 0.96, "rev-vdW-DF2": 0.73, "optB88-vdW": 0.9}, "log10_rate_constant_per_second": {"r²SCAN+rVV10": [8.4, 10.5, 11.8], "rev-vdW-DF2": [10.5, 12.1, 13.1], "optB88-vdW": [9.0, 10.9, 12.1], "spread": [2.1, 1.6, 1.3]}}, "log10_share_of_sites_taken_if_it_did_not_react": {"r²SCAN+rVV10": [-4.3, -6.4, -7.8], "rev-vdW-DF2": [-6.5, -8.1, -9.1], "optB88-vdW": [-4.9, -6.9, -8.1], "spread": [2.2, 1.7, 1.3]}}, "reactions": [{"equation": "TaCl₅ → TaCl₄* + Cl*"}, {"equation": "[C₆H₅N]H* + TaCl₅ → [C₆H₅N]TaCl₄* + HCl, where the inhibitor's group is in square brackets", "vibrations": "estimated", "over_its_transition_state_from_the_bound_molecule": {"log10_prefactor_per_second_at_400_C": 13.2, "arrhenius_activation_energy_eV_at_400_C": {"r²SCAN+rVV10": 1.26, "rev-vdW-DF2": 1.14, "optB88-vdW": 1.05}, "log10_rate_constant_per_second": {"r²SCAN+rVV10": [1.1, 3.8, 5.5], "rev-vdW-DF2": [2.3, 4.7, 6.3], "optB88-vdW": [3.1, 5.4, 6.8], "spread": [2.0, 1.6, 1.3]}}, "log10_reverse_rate_constant_per_second": {"r²SCAN+rVV10": [7.1, 8.5, 9.3], "rev-vdW-DF2": [7.3, 8.6, 9.5], "optB88-vdW": [7.1, 8.4, 9.3], "spread": [0.2, 0.2, 0.2]}, "desorption_of_its_by_product": {"log10_prefactor_per_second_at_400_C": 15.2, "arrhenius_activation_energy_eV_at_400_C": {"r²SCAN+rVV10": 0.39, "rev-vdW-DF2": 0.36, "optB88-vdW": 0.42}, "log10_rate_constant_per_second": {"r²SCAN+rVV10": [11.5, 12.3, 12.8], "rev-vdW-DF2": [11.7, 12.5, 13.0], "optB88-vdW": [11.2, 12.1, 12.6], "spread": [0.5, 0.4, 0.4]}}, "log10_chance_that_a_colliding_molecule_reacts_before_it_leaves": {"r²SCAN+rVV10": [-7.3, -6.7, -6.2], "rev-vdW-DF2": [-8.3, -7.4, -6.9], "optB88-vdW": [-5.8, -5.6, -5.3], "spread": [2.5, 1.8, 1.6]}, "log10_rate_per_site_per_second_if_it_were_the_only_reaction": {"r²SCAN+rVV10": [-3.2, -2.7, -2.3], "rev-vdW-DF2": [-4.2, -3.4, -2.9], "optB88-vdW": [-1.8, -1.5, -1.3], "spread": [2.4, 1.9, 1.6]}}]}}, "on_the_layer_with_one_molecule_missing": {"the_layer_alone": {"room_above_the_roomiest_site_Å": 3.7, "work_function_eV": 3.27, "dipole_e_Å": 1.34}, "binding": {"value": {"quantity": "adsorption energy of the whole precursor, which is negative where it binds", "eV": {"r²SCAN+rVV10": -3.87, "optB88-vdW": -3.42, "rev-vdW-DF2": -3.46}, "agreement": "The slab's 3 methods with dispersion agree on the sign, and span 0.45 eV, or 12% of r²SCAN+rVV10's value."}, "held_by": "bonding of its Ta to the face's Mo, bonding of its Cl to the face's Mo and hydrogen bonding of its Cl to an inhibitor's H", "shortest_distances_Å": {"its Cl to the face's Mo": 2.46, "its Ta to the face's Mo": 2.73}, "height_of_its_Ta_above_the_undisturbed_layer's_highest_heavy_atom_Å": 0.1, "bader_charge_of_the_bound_molecule_e": -1.52}, "reactions": [{"sort": "scission of its Ta–Cl bond", "equation": "TaCl₅ → TaCl₄* + Cl*", "outcome": "DFT converged a saddle, which in the learned potential leads from the whole precursor to the products. On the way in between the inhibitors, the potential found no hump that lay above both its own top of the reaction and a level 1.1 eV under the gas.", "values": [{"quantity": "energy of the saddle, from the layer and the gas apart", "eV": {"r²SCAN+rVV10": -3.15, "optB88-vdW": -2.67, "rev-vdW-DF2": -2.72}, "agreement": "The slab's 3 methods with dispersion agree on the sign, and span 0.48 eV, or 15% of r²SCAN+rVV10's value."}, {"quantity": "barrier, from the bound precursor to the saddle", "eV": {"r²SCAN+rVV10": 0.73, "optB88-vdW": 0.76, "rev-vdW-DF2": 0.73}, "agreement": "The slab's 3 methods with dispersion span 0.03 eV, or 4% of r²SCAN+rVV10's value."}, {"quantity": "reaction energy with all the products on the surface, from the layer and the gas apart", "eV": {"r²SCAN+rVV10": -3.45, "optB88-vdW": -2.86, "rev-vdW-DF2": -2.98}, "agreement": "The slab's 3 methods with dispersion agree on the sign, and span 0.59 eV, or 17% of r²SCAN+rVV10's value."}], "states": [{"state": "the reaction's top", "energy_eV": -3.15, "lengths_Å": {"Ta128–Cl129": 3.76, "Ta128–Mo82": 3.46, "Cl129–Mo82": 2.52}, "height_of_its_Ta_above_the_undisturbed_layer's_highest_heavy_atom_Å": 0.1, "bonded_neighbours_Å": {"Mo82": "Cl129 2.52, 10 Mo at 2.65 to 3.17, Ta128 3.46", "Ta128": "Cl133 2.36, Cl130 2.38, Cl131 2.42, Cl132 2.50, Mo78 2.69, Mo77 2.76, Mo82 3.46, Mo73 3.50", "Cl129": "Mo87 2.41, Mo82 2.52, Mo83 2.72"}, "bader_charges_e": {"Mo82": 0.18, "Ta128": 1.7, "Cl129": -0.63}, "work_function_eV": 4.17, "dipole_e_Å": 0.57}, {"state": "the products on the surface", "energy_eV": -3.45, "lengths_Å": {"Ta128–Cl129": 4.33, "Ta128–Mo82": 4.11, "Cl129–Mo82": 2.51}, "height_of_its_Ta_above_the_undisturbed_layer's_highest_heavy_atom_Å": 0.2, "bonded_neighbours_Å": {"Mo82": "Cl129 2.51, 10 Mo at 2.63 to 3.14", "Ta128": "H97 2.17, Cl133 2.39, Cl130 2.42, Cl131 2.43, Cl132 2.60, C91 2.41, Mo78 2.68, Mo77 3.01, Mo73 3.06", "Cl129": "Mo87 2.48, Mo82 2.51, Mo83 2.82"}, "bader_charges_e": {"Mo82": 0.19, "Ta128": 1.72, "Cl129": -0.63}, "work_function_eV": 4.1, "dipole_e_Å": 0.62}]}, {"sort": "the reaction of a pose as DFT relaxed it", "equation": "TaCl₅ → its products* (Ta–Cl parted)", "outcome": "A pose that the learned potential had reached from the gas, with springs keeping the precursor whole, reacted as DFT relaxed it. No barrier before that pose was searched for.", "values": [{"quantity": "reaction energy with all the products on the surface, from the layer and the gas apart", "eV": {"r²SCAN+rVV10": -3.54, "optB88-vdW": -3.16, "rev-vdW-DF2": -3.14}, "agreement": "The slab's 3 methods with dispersion agree on the sign, and span 0.40 eV, or 11% of r²SCAN+rVV10's value."}], "states": [{"state": "the products on the surface", "energy_eV": -3.54, "height_of_its_Ta_above_the_undisturbed_layer's_highest_heavy_atom_Å": 0.3, "bonded_neighbours_Å": {"Ta128": "Cl131 2.36, Cl133 2.39, Cl129 2.40, Cl130 2.46, Mo82 2.63, Mo83 3.39"}, "bader_charges_e": {"Ta128": 1.72}, "work_function_eV": 4.18, "dipole_e_Å": 0.56}], "positions_Å": {"the products on the surface": "Mo76 -0.70 13.02 12.71; Mo77 -1.20 10.23 12.65; Mo78 -1.56 7.64 12.65; Mo81 -3.43 12.37 12.63; Mo82 -3.88 9.65 12.63; Mo83 -4.22 6.90 12.81; Ta128 -3.53 9.21 15.20; Cl129 -1.42 9.16 16.35; Cl130 -2.78 6.88 14.87; Cl131 -3.99 10.97 16.69; Cl132 -1.80 11.83 14.53; Cl133 -5.73 8.55 15.84"}}], "not_searched": ["No further reaction was searched, since in the learned potential the precursor reacts freely with the face itself."], "note_on_the_rates": "The bound precursor hardly leaves at these temperatures, so its metal is taken up however slowly it then reacts.", "rates": {"celsius": [250, 400, 550], "gas_pressure_Pa": 10, "log10_collisions_with_a_site_per_second": [4.1, 4.0, 4.0], "the_whole_molecule": {"vibrations": "estimated", "entropy_of_adsorption_J_per_mol_K_at_400_C_and_1_bar": -188, "desorption": {"log10_prefactor_per_second_at_400_C": 17.6, "arrhenius_activation_energy_eV_at_400_C": {"r²SCAN+rVV10": 3.74, "rev-vdW-DF2": 3.32, "optB88-vdW": 3.29}, "log10_rate_constant_per_second": {"r²SCAN+rVV10": [-18.4, -10.3, -5.3], "rev-vdW-DF2": [-14.4, -7.2, -2.7], "optB88-vdW": [-14.1, -7.0, -2.5], "spread": [4.3, 3.3, 2.8]}}, "log10_share_of_sites_taken_if_it_did_not_react": {"r²SCAN+rVV10": [0.0, 0.0, 0.0], "rev-vdW-DF2": [0.0, 0.0, 0.0], "optB88-vdW": [0.0, 0.0, 0.0], "spread": [0.0, 0.0, 0.0]}}, "reactions": [{"equation": "TaCl₅ → TaCl₄* + Cl*", "note": "By r²SCAN+rVV10 at 250 °C its product mostly falls back, so its rate rests on the assumed further step, and would be higher if that is quicker, as when its parts move apart on the metal or one of them desorbs.", "vibrations": "from the clean face and estimated", "over_its_transition_state_from_the_bound_molecule": {"log10_prefactor_per_second_at_400_C": 13.2, "log10_rate_constant_per_second": {"r²SCAN+rVV10": [5.7, 7.4, 8.4], "rev-vdW-DF2": [5.6, 7.3, 8.4], "optB88-vdW": [5.4, 7.1, 8.2], "spread": [0.3, 0.3, 0.2]}}, "log10_rate_per_site_per_second_if_it_were_the_only_reaction": {"r²SCAN+rVV10": [-4.1, -3.2, -2.6], "rev-vdW-DF2": [-4.6, -3.6, -2.9], "optB88-vdW": [-5.4, -4.2, -3.4], "spread": [1.3, 1.0, 0.8]}}, {"equation": "TaCl₅ → its products* (Ta–Cl parted)", "note": "No barrier was found on the path to its product. By r²SCAN+rVV10 at 250 °C its product mostly falls back, so its rate rests on the assumed further step, and would be higher if that is quicker.", "vibrations": "estimated", "log10_rate_of_first_reaching_its_product_per_site_per_second": {"r²SCAN+rVV10": [4.1, 4.0, 4.0], "rev-vdW-DF2": [4.1, 4.0, 4.0], "optB88-vdW": [4.1, 4.0, 4.0], "spread": [0.0, 0.0, 0.0]}, "log10_rate_per_site_per_second_if_it_were_the_only_reaction": {"r²SCAN+rVV10": [-3.2, -2.5, -2.0], "rev-vdW-DF2": [-3.0, -2.3, -1.9], "optB88-vdW": [-2.5, -1.9, -1.6], "spread": [0.7, 0.6, 0.4]}}]}}, "run_times": ["annealing of the layer with the learned potential PET-MAD and D3(BJ), 2 runs (127 to 140 atoms): 355 to 423 s each on 16 vCPUs (AMD EPYC).", "search for the precursor's poses on the layer with the learned potential PET-MAD and D3(BJ), 2 runs (133 to 146 atoms): 488 s each on 16 vCPUs (Intel Xeon).", "search for the precursor's reaction in the layer with the learned potential PET-MAD and D3(BJ), 3 runs (133 to 146 atoms): 1,337 to 2,379 s each on 16 vCPUs (AMD EPYC, Intel Xeon).", "r²SCAN+rVV10 relaxation of a molecule in the DFT code, with the learned potential PET-MAD choosing the steps, 2 runs (2 to 6 atoms): 12 to 21 s each on 8 vCPUs (AMD EPYC).", "r²SCAN+rVV10 single point of a molecule in the DFT code, with a search for lower electronic states, 2 runs (2 to 6 atoms): 12 to 31 s each on 8 vCPUs (AMD EPYC).", "r²SCAN+rVV10 relaxation, with the learned potential PET-MAD choosing the steps, 11 runs (127 to 146 atoms): 79 to 1,471 s each on 16 vCPUs (AMD EPYC, Intel Xeon).", "anneals by molecular dynamics, and relaxations with a learned potential, and not DFT, 6 runs (133 to 146 atoms): 55 to 141 s each on one shared H100.", "r²SCAN+rVV10 single point, with a search for lower electronic states, 12 runs (127 to 146 atoms): 975 to 3,949 s each on 16 vCPUs (AMD EPYC, Intel Xeon).", "r²SCAN+rVV10 search for a saddle in the DFT code, with the learned potential PET-MAD choosing the steps, 4 runs (133 to 146 atoms): 1,173 to 4,095 s each on 16 vCPUs (Intel Xeon).", "rev-vdW-DF2 single point, with a search for lower electronic states, 12 runs (127 to 146 atoms): 457 to 2,768 s each on 16 vCPUs (AMD EPYC, Intel Xeon).", "optB88-vdW single point, with a search for lower electronic states, 12 runs (127 to 146 atoms): 483 to 2,124 s each on 16 vCPUs (AMD EPYC, Intel Xeon).", "rev-vdW-DF2 single point of a molecule in the DFT code, with a search for lower electronic states, 2 runs (2 to 6 atoms): 10 to 30 s each on 8 vCPUs (AMD EPYC, Intel Xeon).", "optB88-vdW single point of a molecule in the DFT code, with a search for lower electronic states, 2 runs (2 to 6 atoms): 10 to 28 s each on 8 vCPUs (AMD EPYC, Intel Xeon)."]}